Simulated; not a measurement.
{"formula": "Pb5Zr3Ti2O15", "space_group": "Cmm2", "property": "Seebeck coefficient against doping and temperature", "of": {"carriers": "holes"}, "method": {"name": "Boltzmann equation at a constant relaxation time, on r²SCAN's bands with spin–orbit coupling", "program": "The DFT code and BoltzTraP2 26.3.1", "known_error": "In our only tests with gaps over 1 eV in r²SCAN, on three oxides and TiCoSb, whose gaps reach 2.2 eV, it fell short of all 14 measured coefficients, typically by a third. Our checks add no k-points between the lines that a note describes, so a value can occasionally be off by several times what they show, above all where many bands cross near an edge, as in a supercell."}, "notes": ["Each mass is that of one parabolic band with as many holes and the same conductivity or Seebeck coefficient.", "The values without an axis are for grains of all orientations side by side.", "While one sign of carrier conducts, the coefficient depends on how the relaxation time changes with energy, and not on its length. The second set of values has scattering in proportion to the density of states, which in doped crystals missed measurements by more, nearly always falling short, and sometimes had the wrong sign.", "The highest power factor is sought among the dopings of 10¹⁷ to 10²¹ per cm³ that give the coefficient the carriers' own sign, and leave the Fermi level within 0.5 eV of the gap.", "Doping only moves the Fermi level in the static crystal's bands, which is crude at 10²¹ per cm³. Phonon drag and polarons are left out, and whether the crystal can be so doped or so heated isn't calculated.", "The remaining notes are on the crystal's structure and ground state.", "The gap in r²SCAN is typically 20 to 30% too narrow, by our tests."], "values": {"net_doping_per_cm3": [1e+18, 1e+19, 1e+20, 1e+21], "seebeck_coefficient_microvolt_per_K": {"300 K": [498, 301, 124, 27], "600 K": [589, 391, 202, 63], "900 K": [645, 447, 254, 99]}, "seebeck_coefficient_with_scattering_by_density_of_states_microvolt_per_K": {"300 K": [453, 257, 86, 3], "600 K": [536, 338, 151, 15], "900 K": [585, 388, 195, 32]}, "seebeck_coefficient_by_axis_microvolt_per_K": {"a": {"300 K": [null, null, null, 32], "600 K": [592, 394, 204, 68], "900 K": [648, 450, 257, 103]}, "b": {"300 K": [490, 293, null, null], "600 K": [null, null, null, null], "900 K": [null, null, null, null]}, "c": {"300 K": [500, 304, 129, 35], "600 K": [593, 396, 207, 74], "900 K": [653, 456, 263, 114]}}, "conductivity_over_relaxation_time_1e18_per_ohm_m_s": {"300 K": [0.043, 0.43, 4.1, 30], "600 K": [0.039, 0.39, 3.8, 28], "900 K": [0.035, 0.35, 3.4, 26]}, "conductivity_over_relaxation_time_by_axis_1e18_per_ohm_m_s": {"a": {"300 K": [null, null, null, 41], "600 K": [0.052, 0.52, 5.1, 40], "900 K": [0.047, 0.47, 4.6, 36]}, "b": {"300 K": [0.05, 0.49, null, null], "600 K": [null, null, null, null], "900 K": [null, null, null, null]}, "c": {"300 K": [0.024, 0.24, 2.3, 18], "600 K": [0.022, 0.22, 2.2, 18], "900 K": [0.02, 0.2, 2.0, 17]}}, "fermi_level_below_the_valence_band_top_eV": {"300 K": [-0.09, -0.02, 0.06, 0.3], "600 K": [-0.23, -0.11, 0.03, 0.28], "900 K": [-0.4, -0.22, -0.02, 0.25]}, "conductivity_mass_in_electron_masses": {"300 K": [0.66, 0.66, 0.7, 0.95], "600 K": [0.72, 0.72, 0.75, 0.99], "900 K": [0.81, 0.81, 0.83, 1.1]}, "seebeck_mass_in_electron_masses": {"300 K": [1.0, 1.0, 1.0, 0.89], "600 K": [1.0, 1.0, 1.1, 1.1], "900 K": [1.1, 1.1, 1.1, 1.2]}, "highest_power_factor_over_relaxation_time_1e10_W_per_m_K2_s": {"300 K": 6.3, "600 K": 17, "900 K": 28}, "doping_at_that_power_factor_per_cm3": {"300 K": 7e+19, "600 K": 2e+20, "900 K": 4e+20}, "seebeck_coefficient_at_that_power_factor_microvolt_per_K": {"300 K": 144, "600 K": 142, "900 K": 152}, "gap_of_these_bands_eV": 2.52}, "structure": {"cell": {"a": 5.692, "b": 28.484, "c": 4.302}, "sites": [["Pb", "2a", 0, 0, 0], ["Pb", "4e", 0, 0.2032, 0.0131], ["Pb", "4e", 0, 0.3966, 0.0047], ["Zr", "2b", 0, 0.5, 0.5668], ["Zr", "4e", 0, 0.1037, 0.5698], ["Ti", "4e", 0, 0.2977, 0.5634], ["O", "2b", 0, 0.5, 0.1096], ["O", "4c", 0.25, 0.25, 0.6586], ["O", "4e", 0, 0.1043, 0.1116], ["O", "4e", 0, 0.2967, 0.1571], ["O", "8f", 0.2369, 0.3457, 0.6532], ["O", "8f", 0.2477, 0.0516, 0.6505]], "relaxed_in": "r²SCAN", "starting_structure": "a calculated one from the Alexandria database"}, "ground_state": {"method": "r²SCAN", "program": "dft", "energy_above_hull_meV_per_atom": 31, "magnetic_order": "none"}, "notes_on_the_results": {"notes": ["The bands have a gap of 2.52 eV, against a gap of 2.60 eV without spin–orbit coupling.", "The sums count the calculated bands' states within 1.2 eV of the band edges, with BoltzTraP2's limit on the Fermi function's argument (fd._FD_XMAX) set to 60. For the second set, our script finds the mean squared velocity at each energy in bins of 0.005 meV, on up to eight randomly shifted k-meshes.", "BoltzTraP2 interpolated the bands from 999 k-points that symmetry leaves distinct, and misses further points near the edges by about 2 meV. The crystal's lattice planes lie up to 14.2 Å apart, so each k-point near a band edge was put on a line of 16 across the zone, at right angles to those planes. As a check, the sums were repeated with lines of half as many, and with a Fourier series that is smoother from one line to the next, each time with other random shifts. That changes the given tables of Seebeck coefficients and conductivities by 5% or less, with a coefficient's size taken as at least 86 μV/K and at most 500. Any that it changes by over 5%, or doesn't give, is null, as is an axis's coefficient wherever its conductivity is. So is any mass or power factor that rests on one, or itself changes by over 10%, or whose best doping isn't settled."]}, "run_times": {"this_property": ["r²SCAN+SOC single point with band energies, 4 runs (25 atoms, 30 k-points): from 32 s (bands at 28 k-points) to 3.4 min (bands at 147 k-points) on 16 vCPUs, summing to 7.5 min.", "r²SCAN+SOC single point with band energies, 4 runs (25 atoms, 30 k-points): from 7.1 min (bands at 178 k-points) to 9.0 min (bands at 179 k-points) on 16 vCPUs (Intel Xeon), summing to 31 min.", "BoltzTraP2, band interpolation and Boltzmann transport, 3 runs (25 atoms, 36 bands): from 56 s (587 irreducible k-points) to 68 s (999 irreducible k-points) on 4 vCPUs, summing to 3.1 min.", "Together these used 10 vCPU-hours."]}}